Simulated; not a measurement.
{"formula": "Y2AuSi", "space_group": "Amm2", "property": "Bader charges", "method": {"name": "r²SCAN, with Bader's analysis of the density", "program": "our DFT code", "known_error": "In our tests on over 100 crystals, our DFT code's and VASP's mean charges of an element differed by 0.01 e in the median, and by about 0.3 e at most, in perchlorates, where our DFT code's match a calculation with all the electrons."}, "notes": ["A Bader charge is not an oxidation state: in a salt it's usually smaller, and in an alloy it also counts how the atoms share the space.", "Our own script averages the atoms' charges, and gives any maximum of the density on a bond between two like atoms of a non-metal or metalloid to those atoms.", "Electrons between the atoms, as in an electride, count as an atom's unless the density has a maximum there.", "The values leave out spin–orbit coupling."], "values": {"mean_charges_e": {"Y": 1.72, "Au": -1.91, "Si": -1.54}, "mean_basin_volumes_Å3": {"Y": 16.3, "Au": 32.0, "Si": 28.9}}, "structure": {"cell": {"a": 4.219, "b": 4.102, "c": 10.808}, "sites": [["Y", "2a", 0, 0, 0], ["Y", "2b", 0.5, 0, 0.2783], ["Au", "2a", 0, 0, 0.7188], ["Si", "2b", 0.5, 0, 0.5596]], "relaxed_in": "r²SCAN", "starting_structure": "a calculated one from the Open Quantum Materials Database"}, "ground_state": {"method": "r²SCAN", "program": "our DFT code", "energy_above_hull_meV_per_atom": 13, "magnetic_order": "none"}, "run_times": {"this_property": ["Our DFT code, r²SCAN single point with Bader charges (4 atoms, 2,304 k-points): 31 s on 4 vCPUs (AMD EPYC)."]}}